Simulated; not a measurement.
{"formula": "CaCu2O4", "space_group": "I4_1/a", "property": "point defect", "of": {"defect": "Cl on O's site"}, "method": {"name": "DD-RSH-CAM supercell at one k-point, with the atoms held where r²SCAN left them after a search in PBEsol, and corrected for its size", "program": "VASP 6.6.1, with our DFT code for the band gap and the permittivities, and pydefect 0.10.1 for the correction", "known_error": "Seventeen donors' levels were 0.19 eV from measured ones on average, but the six deeper than 0.1 eV were 0.4 off and the worst 1.7."}, "notes": ["Charges from +1 to −1 were calculated, in a supercell of 84 atoms whose images lie 10.2 Å apart. There, at one mean-value k-point, away from Γ, VASP relaxed ten defect structures with PBEsol, and then, with r²SCAN, the best at each charge that the defect held. A relaxation stops, often at its first step in the second functional, once it is predicted to gain under 4 meV more in the first or 8 meV in the second, and that gain is counted. One that runs out of steps may have up to 50 meV left. The size correction (after Kumagai and Oba) uses a static permittivity of 10.1 to 14.5 by axis.", "The remaining notes are on the crystal's structure and ground state.", "In our tests on oxides and fluorides of Cu or Ag that is beyond divalent, the gap in r²SCAN was typically 45 to 65% narrower than HSE06's, which may itself be too wide."], "caution": "Some of these results are doubtful; see the notes after them.", "values": {"host_band_gap_eV": 2.97, "stable_charges": null, "transition_levels": null}, "structure": {"origin_choice": 2, "cell": {"a": 5.706, "c": 9.391}, "sites": [["Ca", "4a", 0, 0.25, 0.125], ["Cu", "8d", 0, 0, 0.5], ["O", "16f", 0.1423, 0.0246, 0.3257]], "relaxed_in": "r²SCAN", "starting_structure": "a calculated one from the Materials Project"}, "ground_state": {"method": "r²SCAN", "program": "our DFT code", "energy_above_hull_meV_per_atom": 0, "magnetic_order": "none"}, "notes_on_the_results": {"notes": ["VASP then ran DD-RSH-CAM on three of the defect's structures and on the perfect cell, with the atoms held. Those are the states that were stable in r²SCAN or might become so, and the hybrid hasn't tested any other charge. The valence-band top is the perfect cell's highest level, moved by r²SCAN's step from its k-point to the true top, and the gap of 3.0 eV is DD-RSH-CAM's by our DFT code. DD-RSH-CAM's share of exact exchange falls from 100% at short range to 12% at long range, which is the inverse of the crystal's electronic permittivity, and is half way between at 0.3 Å. In our tests DD-RSH-CAM gives Cu₂O its measured gap, but makes those of CuCl, CuBr and CuI 0.5 to 0.8 eV too wide.", "The defect seems to be neutral at every Fermi level, with no level found in the gap. No positive state was found to be stable in the gap. No negative state was found to be stable in the gap (but no starting structure put a second electron into the first one's distortion).", "Counting from the valence-band top, the study from r²SCAN's energies, in HSE06's gap of 2.3 eV, has (+1/0) at 1.84 eV. That puts (+1/0) 0.43 eV below HSE06's conduction-band bottom. That study's energy at a charge of 0 isn't plain r²SCAN's, whose self-interaction tends to spread a carrier. The trapped electron's energy is taken from its orbital, as calculated in the same structure without that carrier. Not all of that study's levels are settled.", "At a charge of 0, with one unpaired electron, it has 2 Cu at 2.12 Å and 2 Ca at 2.60 to 2.66 Å, where O had 2 Cu at 1.83 Å and 2 Ca at 2.42 to 2.46 Å.", "At a charge of 0, DD-RSH-CAM leaves a force of 1.0 eV/Å, net of any in the perfect cell, on an atom, so that state might gain up to some tenths of an eV by relaxing. With self-interaction taken out, the study in r²SCAN traps an electron 0.43 eV from the conduction-band bottom, at a charge of 0. Methods can differ by half an eV or more on such a carrier, even on one structure.", "At a charge of 0 the host's own atoms have taken moments in the hybrid, which the runs without spin lack. That can make it far too stable, so these levels and energies can't be trusted. At a charge of −1 the extra electrons spread widely from each of the search's usual starting structures that settled in PBEsol, whose conduction band lies too low. So four distorted starting structures were relaxed again at a k-point where that band lies 0.21 eV higher. None gave a settled structure with those electrons localised in the gap. A DX centre isn't ruled out.", "In our runs such a defect very seldom keeps an odd electron at every Fermi level, so another stable charge and its level may well have been missed. Only the nearest neighbours are listed, so longer bonds may be left out.", "The remaining notes are on the crystal's structure and ground state.", "Learned potentials relaxed some other structures of this formula and put them higher, and DFT didn't calculate them, so one may still be lower."]}, "run_times": {"this_property": ["Our DFT code, r²SCAN DFPT permittivity and Born charges with their ground state (14 atoms, 144 k-points, further k-points of its own for the field's response): 11 s on 16 vCPUs (AMD EPYC).", "Our DFT code, RPA@r²SCAN dielectric matrix at one q-point with its ground state (14 atoms, 4 k-points, 638 empty bands, 150 eV screening cutoff): 12 s on 16 vCPUs (AMD EPYC).", "Our DFT code, DD-RSH-CAM single point (14 atoms, 5×5×5 k-mesh): 90 s on 16 vCPUs (AMD EPYC).", "Our DFT code, DD-RSH-CAM's screened stand-in single point with band energies (14 atoms, 5×5×5 k-mesh, bands at 2 k-points): 1.9 min on 16 vCPUs (AMD EPYC).", "Our DFT code, r²SCAN single point (14 atoms, 4×4×4 k-mesh): 4 s on 4 vCPUs (AMD EPYC 9R45).", "Our DFT code, HSE06 single point with band energies (14 atoms, 5×5×5 k-mesh, bands at 2 k-points): 71 s on 16 vCPUs (AMD EPYC).", "Our DFT code, r²SCAN single point with band energies (14 atoms, 5×5×5 k-mesh, bands at 4 k-points): 27 s on 4 vCPUs (AMD EPYC 7571).", "Our DFT code, r²SCAN DFPT Γ-point phonons, permittivity and Born charges with their ground state (14 atoms, 144 k-points, further k-points of its own for the field's response): 92 s on 16 vCPUs (AMD EPYC).", "pydefect, finite-size charge corrections, 13 runs: 1 to 3 s each on 4 vCPUs (AMD EPYC), summing to 27 s.", "Its runs, timed or not, include those on the perfect crystal, and the semilocal search for the defect's structures."]}}